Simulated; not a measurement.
{"step": "HCHO* → HCO* + H*", "covered_by": "Me-amd*, 4 in the cell, or 2.5 a nm²", "abbreviations": {"Me-amd": "N,N'-dimethylacetamidinate, C4H9N2"}, "face": "Rh(111)", "about": "Part of a network of reactions for the thermal atomic layer deposition of Rh on itself. The slab was cut from the crystal at rev-vdW-DF2's lattice (a = 3.811 Å), and is 6.6 Å thick, with its lowest 50% of atoms held. In rev-vdW-DF2's tests of this slab with Cl, CO and an adatom, a finer k-mesh than the energies' moved an energy of adsorption by up to 0.01 eV (0.6%), a wider cell (where the site was the same) by 0.04 eV (2.1%), and more held layers by 0.06 eV (3.0%), where the percentages are of those energies' mean size. The clean slab has no moment in rev-vdW-DF2, but r²SCAN+rVV10 has a magnetic state that is 3 meV an atom lower, which isn't used.", "method": "Plane-wave PAW DFT in our DFT code. rev-vdW-DF2 made the structures and vibrations, from starts that learned potentials proposed, and r²SCAN+rVV10, optB88-vdW and RPBE are single points on those structures. optB88-vdW is close kin to rev-vdW-DF2, so their agreement shows little. RPBE has no dispersion, so it binds large fragments too weakly, to the slab and to each other. A star marks what is adsorbed. Energies are electronic, with no zero-point energy unless they say so. PET-MAD ran with D3 dispersion. The slab is Rh100, with its lowest 50 atoms held, in a cell of 1.57 nm² by 25 Å, with a dipole correction. Its k-mesh is 2×2 shifted for structures and 3×3 for energies, which are extrapolated from a Gaussian smearing of 0.2 eV. Each energy had a search for lower electronic states. rev-vdW-DF2's also tested for a magnet, and the other methods have spin only where it found one. In a bond or a structure the slab's atoms are marked (s) and the layer's (l), and z is from the slab's highest atom under the layer alone. Atoms count as bonded within 1.22 times the sum of their covalent radii plus 0.1 Å, and hollows of different stacking aren't told apart. Wavenumbers are with the slab held still, so by the reduced mass the stretch of a bond to one of its atoms is too low, by up to about half where that atom is much the lighter. The layer is held still too, so the stretch of a heavy atom's bond to one of its light atoms can be several times too low. The layer's copies are spectators, and whatever the equation names is added to them. Every structure has that same count, which stay whole on the slab but are arranged anew, and its energy is taken against the layer alone, as its own search arranged it, which needn't be the lowest way. What is added can squeeze the spectators into the rest of a small cell, which can cost more than on a wide face at this coverage. Only a metal atom that is added, bare or in a complex, may bond to spectators, and not if one of its ligands is their like. Any other bond to one counts as another species, and so as another step. Whether such a layer would form, or last at a process's temperature, isn't tested here. Each reactant and product is at its lowest found, in a cell of its own with the whole layer.", "the_layer_alone_in_rev-vdW-DF2": {"copies_by_their_bonds": {"N to 1 Rh (×2)": 4}}, "search": "The learned potential PET-MAD began 18 scans and 40 guesses with the bonds half made, tried tops in 64 further arrangements of the spectators, and refined the lowest. DFT tried 3 of its lowest paths, and a lower one may exist. Moves between sites, of the spectators too, are taken to be faster than the step.", "known_errors": ["Against 15 barriers of small molecules on Ru, Rh, Ir and NiAl, derived from measurements (three are those of functionals that match molecular beams, one of them RPBE), the mean absolute error was 0.41 eV (46% of the mean size) in rev-vdW-DF2, 0.50 (55%) in r²SCAN+rVV10, 0.35 (39%) in optB88-vdW and 0.16 (18%) in RPBE. On average rev-vdW-DF2 put the 7 from the gas 0.56 eV (77%) too low, the 5 splittings on the surface 0.29 eV (31%) too low and the 3 recombinations 0.28 eV (22%) too high. In rev-vdW-DF2, 29 differences between them of over 0.2 eV (0.87 on average) were 58% off, and 86% had the right sign. So rev-vdW-DF2 missed our pass mark (0.2 eV and 25%, with differences under 50% off and 85% right in sign). RPBE met it. Trends between faces are barely tested. No measured case had a halogen, a precursor or a large ligand, or was on Mo or a silicide.", "That check is of clean faces. Among spectators only two values were checked, water's binding among O on Ru and CO's barrier to burning among O on Rh (with 0.44 of a layer, against the measured 0.5), and the mean absolute error was 0.18 eV (20% of the mean size) in rev-vdW-DF2, 0.33 (37%) in r²SCAN+rVV10, 0.18 (21%) in optB88-vdW and 0.27 (30%) in RPBE. These are too few for a pass.", "A lower arrangement may exist. A fragment that is no step's reactant has seldom had such a start.", "Of 161 random states and tops on covered faces, a search twice as long from another seed found one lower by over 0.1 eV for 29 (18%), by 1.12 eV at most, and only a higher one for 25. It found one for 1 of the 2 that had none.", "In 14 random cases with no spin in the narrower cells, VASP's r²SCAN+rVV10 gave the saddles' heights over their two ends within 0.008 eV of this program's on average (1.0% of their mean size), and 0.04 eV at worst."], "outcome": "The top is a saddle that was converged on DFT's forces, with a negative curvature along its mode. DFT relaxations from its two sides gave the structures before and after it. Those could stop at 0.05 eV/Å, so either may be a shelf and no true minimum.", "top_above_the_reactants_eV": {"covered": {"rev-vdW-DF2": 0.11, "r²SCAN+rVV10": 0.07, "optB88-vdW": 0.19, "RPBE": 0.12, "range": "0.12 eV, 98% of their mean size (0.12 eV without RPBE)"}, "clean": {"rev-vdW-DF2": 0.13, "r²SCAN+rVV10": 0.11, "optB88-vdW": 0.22, "RPBE": 0.14}}, "top_above_the_free_molecule_eV": {"covered": {"rev-vdW-DF2": -1.11, "r²SCAN+rVV10": -1.4, "optB88-vdW": -1.04, "RPBE": -0.09, "range": "1.31 eV, 144% of their mean size (0.36 eV without RPBE)", "signs": "agree"}, "clean": {"rev-vdW-DF2": -1.0, "r²SCAN+rVV10": -1.29, "optB88-vdW": -0.9, "RPBE": -0.21}}, "top_above_the_products_eV": {"covered": {"rev-vdW-DF2": 0.66, "r²SCAN+rVV10": 0.68, "optB88-vdW": 0.65, "RPBE": 0.67, "range": "0.03 eV, 5% of their mean size (0.03 eV without RPBE)"}}, "reaction_energy_eV": {"covered": {"rev-vdW-DF2": -0.55, "r²SCAN+rVV10": -0.61, "optB88-vdW": -0.46, "RPBE": -0.55, "range": "0.15 eV, 28% of their mean size (0.15 eV without RPBE)", "signs": "agree"}}, "rise_of_the_top_from_the_clean_face_eV": {"rev-vdW-DF2": -0.11, "r²SCAN+rVV10": -0.12, "optB88-vdW": -0.14, "RPBE": 0.12, "range": "0.26 eV, 212% of their mean size (0.03 eV without RPBE)", "signs": "differ, but only by RPBE's"}, "rates": {"about": "By transition-state theory, at kT/h over the highest in free energy of the top and the two sides, with no tunnelling, diffusion or count of equivalent paths. Where two fragments meet, a constant is per site, and is to be multiplied by both coverages. The adsorbate's atoms vibrate harmonically on a rigid slab, with imaginary modes and those under 50 cm⁻¹ raised to that, which understates the entropy of what is loosely bound. They leave out the layer's own vibrations and the entropy of its arrangements.", "°C": [200, 300, 400], "forward": {"rev-vdW-DF2_zero_point_change_to_the_top_eV": -0.14, "rev-vdW-DF2_prefactor_over_the_top_at_300_°C_per_s": "8.5e+12", "log10_rate_constant_per_s": {"rev-vdW-DF2": [13.0, 13.1, 13.1], "r²SCAN+rVV10": [13.0, 13.1, 13.1], "optB88-vdW": [12.3, 12.5, 12.6], "RPBE": [13.0, 13.1, 13.1], "range": [0.7, 0.6, 0.5], "range_without_RPBE": [0.7, 0.6, 0.5]}}, "backward": {"rev-vdW-DF2_zero_point_change_to_the_top_eV": 0.02, "rev-vdW-DF2_prefactor_over_the_top_at_300_°C_per_s": "9.1e+12", "log10_rate_constant_per_s": {"rev-vdW-DF2": [5.5, 6.9, 7.8], "r²SCAN+rVV10": [4.9, 6.4, 7.4], "optB88-vdW": [5.8, 7.1, 8.0], "RPBE": [5.6, 6.9, 7.8], "range": [0.9, 0.7, 0.6], "range_without_RPBE": [0.9, 0.7, 0.6]}}, "from_the_gas": {"about": "Of an ideal gas that is trapped at every collision, and then either leaves or takes this step, on 15 sites a nm². It assumes a free way to where the path begins, which may be a ready hole in the layer, so the real chance may be orders of magnitude lower.", "collisions_per_site_and_s_at_10_Pa": [15000.0, 13000.0, 12000.0], "log10_chance_per_collision_if_the_way_in_is_free": {"rev-vdW-DF2": [0.0, 0.0, 0.0], "r²SCAN+rVV10": [0.0, 0.0, 0.0], "optB88-vdW": [0.0, 0.0, 0.0], "RPBE": [-2.6, -2.8, -2.9], "range": [2.6, 2.8, 2.9], "range_without_RPBE": [0.0, 0.0, 0.0]}}}, "in_rev-vdW-DF2": {"apart": {"HCHO*": "C to 1 Rh; O to 2 Rh", "HCO*": "C to 2 Rh; O to 1 Rh", "H*": "H to 3 Rh"}, "along_the_path": {"before": {"eV_against_the_top_on_the_structures_mesh": -0.03, "parting_C1–H2_Å": 1.22, "bonded": "C to 2 Rh; H to 1 Rh; O to 1 Rh"}, "top": {"eV_against_the_top_on_the_structures_mesh": 0.0, "parting_C1–H2_Å": 1.45, "bonded": "C to 2 Rh; H to 1 Rh; O to 1 Rh"}, "after": {"eV_against_the_top_on_the_structures_mesh": -0.56, "parting_C1–H2_Å": 2.58, "bonded": "C to 3 Rh; H to 3 Rh; O to 1 Rh"}}, "at_the_top": {"bonds_to_the_slab_Å": {"C1–Rh(s)": [2.08, 2.23], "H2–Rh(s)": [1.65], "O4–Rh(s)": [2.1]}, "own_bonds_Å": {"C1–H3": 1.11, "C1–O4": 1.31}, "bader_charge_e": -0.49, "bader_charges_e": {"C1": 0.52, "H2": -0.03, "H3": 0.04, "O4": -1.02}, "work_function_eV": {"the_layer_alone": 3.09, "with_it": 3.13}, "wavenumbers_cm-1": "555i 165 215 280 343 496 676 920 1172 1194 1807 2817", "to_the_nearest_spectators_Å": ["H2–H(l) 2.34", "O4–C(l) 3.01", "H3–N(l) 3.06"], "structure_Å": "C1 0.00 0.00 1.61; H2 -1.35 -0.54 1.61; H3 0.33 -0.69 2.42; O4 -0.01 1.27 1.91; Rh(s) -1.46 -0.42 -0.02; Rh(s) 1.20 -0.39 -0.05; Rh(s) -0.12 1.95 -0.08; H(l) -2.78 0.28 3.27; C(l) -0.08 4.19 2.67; N(l) 2.69 -2.59 2.03"}}, "notes": ["Some of the clean face's values are from a cell of another width."], "doubts": ["The barrier to getting through the layer from the gas has no estimate here, and may be what limits this step."], "run_times": ["a search for a fragment's layers with the learned potential PET-MAD (220 atoms): 6,507 s on 16 vCPUs (AMD EPYC).", "anneals by molecular dynamics, and relaxations with a learned potential, and not DFT (160 atoms): 91 s on one shared H100.", "relaxations with a learned potential, and not DFT (160 atoms): 2 s on one shared H100.", "rev-vdW-DF2 relaxation of a slab in our DFT code, 4 runs (160 atoms): 304 to 665 s each on 16 vCPUs (AMD EPYC).", "rev-vdW-DF2 single point on a slab in our DFT code, with a search for lower electronic states, 3 runs (160 to 164 atoms): 145 to 1,406 s each on 16 vCPUs (AMD EPYC, Intel Xeon).", "a search for a fragment's poses with the learned potential PET-MAD (104 atoms): 152 s on 16 vCPUs (Intel Xeon).", "a search for a step's saddles with the learned potential PET-MAD, 2 runs (104 to 164 atoms): 1,037 to 1,519 s each on 16 vCPUs (AMD EPYC, Intel Xeon).", "a search for a fragment's poses among spectators with the learned potential PET-MAD (164 atoms): 770 s on 16 vCPUs (AMD EPYC).", "rev-vdW-DF2 search for a saddle and its ends in our DFT code, with the learned potential PET-MAD choosing the steps (164 atoms): 2,992 s on 16 vCPUs (Intel Xeon).", "r²SCAN+rVV10 single point on a slab in our DFT code, with a search for lower electronic states, 2 runs (160 to 164 atoms): 426 to 1,014 s each on 16 vCPUs (AMD EPYC, Intel Xeon).", "optB88-vdW single point on a slab in our DFT code, with a search for lower electronic states, 2 runs (160 to 164 atoms): 123 to 235 s each on 16 vCPUs (AMD EPYC, Intel Xeon).", "RPBE single point on a slab in our DFT code, with a search for lower electronic states, 2 runs (160 to 164 atoms): 141 to 175 s each on 16 vCPUs (AMD EPYC, Intel Xeon).", "rev-vdW-DF2 force constants of an adsorbate by finite differences in our DFT code (164 atoms): 1,085 s on 16 vCPUs (AMD EPYC)."]}